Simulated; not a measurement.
{"formula": "YPt2B", "space_group": "P6_222", "property": "electron–phonon coupling and superconductivity", "method": {"name": "Harmonic phonons and their coupling to the electrons by linear response in r²SCAN, without spin–orbit coupling, and then the isotropic Eliashberg equations, with an assumed μ* of 0.13, the conventional value (arXiv:cond-mat/9604124), which we take at the phonons' root mean square energy", "program": "dft", "known_error": "In our tests on 39 superconductors it gave 0.3 to 5.5 times the measured transition temperature, and typically 1.3 times, on 20 its λ was typically 1.5 times the value inferred from experiment, and a few metals that hardly superconduct, or don't, got transitions of up to 12 K."}, "notes": ["The mesh of phonons stands for a supercell 16 Å wide. The electrons' smearing of 0.4 eV, with which the phonons were calculated, can hide a weak charge-density wave. For the sums over the Fermi surface, the phonons and their coupling were interpolated onto a much denser mesh.", "A transition temperature of zero means that none was found down to 0.1 K."], "caution": "Some of these results are doubtful; see the notes after them.", "values": {"electron_phonon_coupling_lambda": 0.14, "lambda_by_the_element_that_moves": {"Y": 0.03, "Pt": 0.09, "B": 0.03}, "three_lowest_branches_share_of_lambda_percent": 13, "most_strongly_coupled_share_of_the_zone_that_gives_half_of_lambda_percent": 24, "superconducting_temperature_K": 0.0, "superconducting_temperature_at_other_mu_star_K": {"0.10": 0, "0.16": 0}, "superconducting_temperature_anisotropic_K": 0.0, "sommerfeld_coefficient_with_phonon_enhancement_mJ_per_K2_per_mol_of_formula_units": 2.6, "states_of_both_spins_at_fermi_level_per_eV_per_atom": 0.24, "plasma_energy_eV": 1.6, "root_mean_square_fermi_speed_1e6_m_per_s": 0.26, "coupling_weighted_logarithmic_mean_phonon_energy_meV": 17, "coupling_weighted_root_mean_square_phonon_energy_meV": 34, "lambda_times_mean_square_phonon_energy_meV2": 160, "phonon_energy_below_which_half_of_lambda_lies_meV": 15, "highest_phonon_energy_meV": 87}, "structure": {"cell": {"a": 5.322, "c": 7.963}, "sites": [["Y", "3c", 0.5, 0, 0], ["Pt", "6i", 0.1525, 0.305, 0], ["B", "3d", 0.5, 0, 0.5]], "relaxed_in": "r²SCAN", "starting_structure": "a calculated one from the Materials Project"}, "ground_state": {"method": "r²SCAN", "program": "dft", "energy_above_hull_meV_per_atom": 0, "magnetic_order": "none"}, "notes_on_the_results": {"notes": ["The density of states is averaged over much less than 0.1 eV, and a mean over that range differs from it.", "With an eighth of the points on the mesh for the Fermi surface, λ comes out 4% higher. The density of states on the mesh for the Fermi surface is 3% above the converged one, so λ is probably about as much too high. The figure that is given for the states at the Fermi level is the converged one, and not the mesh's. The phonons' own mesh wasn't refined. At q = (0.5, 0, 0) and q = (0.5, 0, 0.5) in the reciprocal axes of the cell that is given, where a distortion would double the primitive cell, the phonons are merely interpolated, so an instability there could be missed.", "The Fermi level lies on a narrow peak, where the density of states is 29% above its mean over about 0.2 eV either way. The smeared phonons don't feel that peak, and scattering would wash it out, so λ may be too high. Spin–orbit coupling is left out, which may matter with Pt."]}, "run_times": {"this_property": ["r²SCAN single point, 2 runs (12 atoms): 9 s (75 k-points) and 26 s (700 k-points) on 4 vCPUs (AMD EPYC).", "r²SCAN relaxation (12 atoms, 245 k-points, 2 steps): 8 s on 16 vCPUs (AMD EPYC).", "r²SCAN DFPT electron–phonon coupling with its ground state, Boltzmann resistivity and Eliashberg equations (12 atoms, 144 k-points, 18-point q-mesh, 3,888-point fine k- and q-mesh): 18 min on 60 vCPUs (Intel Xeon).", "Together these used 18 vCPU-hours."]}}